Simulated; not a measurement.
{"formula": "Cs2Pd3US6", "space_group": "Fmmm", "property": "phonon spectrum", "method": {"name": "harmonic phonons by finite displacements in r²SCAN+rVV10", "program": "The DFT code for the forces and phonopy 4.13 for the interpolation, with our own scripts for the force constants and sums"}, "notes": ["The force constants are from frozen waves at 5 distinct wavevectors, on a superlattice that is at least 17 Å across.", "The k-mesh stands for a supercell 39 Å across, and not the 48 or more that we aim at in a metal, to keep within our limits on one calculation's memory and time.", "The band gap in r²SCAN+rVV10 is too small for Born charges, so the LO–TO splitting is left out near Γ, and the top of each band of modes may be too low. So may the highest frequency, and any gap between the bands may be too wide or not be real.", "The zone's boundary is listed only where a wave doubles the cell.", "r²SCAN can invent an imaginary mode in a magnetic metal: in our test it gave a stable ferromagnet (hcp Co) a large one, in two programs.", "The k-points can move a metal's low modes far: in our tests a denser mesh raised one by half in one metal, and made a large imaginary one real in another.", "The dispersion's lines are in the reciprocal axes of the conventional cell, and run from Γ up to the wave that doubles the primitive cell. A point with * is interpolated, which is least sure for the lowest branches, and can make a real mode imaginary. Without the LO–TO splitting, its longitudinal modes may be too low at ζ = 0, and any interpolated point is less sure.", "A negative frequency is an imaginary one.", "Wavevectors q are in the reciprocal axes of the conventional cell.", "The vibrations are calculated without spin–orbit coupling, which can shift them with such heavy atoms.", "The remaining notes are on the crystal's structure and ground state.", "A partly filled 5f shell has several states in r²SCAN, and a calculation can end in one that is up to 0.1 eV per atom above the lowest, with another gap and another ranking of the magnetic orders.", "The ground state's moments on uranium are the spins alone, without the orbital moments that spin–orbit coupling brings. The real moments on uranium, and their order, may be quite different, or they may vanish.", "r²SCAN puts the filled 5f levels of uranium too high and the empty ones too low, so the real gap may be much wider than r²SCAN's.", "The ground state's two gaps alone don't show whether spin–orbit coupling has inverted the bands.", "r²SCAN+rVV10 can choose the wrong magnetic order, or give one to a crystal that really has none."], "caution": "Some of these results are doubtful; see the notes after them.", "values": {"has_imaginary_modes": null, "most_imaginary_frequency_cm-1": null, "most_imaginary_at": null, "highest_frequency_cm-1": null, "optical_frequencies_at_gamma_cm-1": null, "frequencies_at_zone_boundary_cm-1": null, "dispersion_cm-1": null, "density_of_states": null, "mean_frequency_cm-1": null, "zero_point_energy_meV_per_atom": null, "vibrational_entropy_J_per_K_mol_atoms": null, "isochoric_heat_capacity_J_per_K_mol_atoms": null}, "structure": {"cell": {"a": 9.768, "b": 15.107, "c": 16.97}, "sites": [["Cs", "8f", 0.25, 0.25, 0.25], ["Cs", "8h", 0, 0.2037, 0], ["Pd", "8g", 0.3249, 0, 0], ["Pd", "16n", 0.162, 0, 0.1581], ["U", "8i", 0, 0, 0.3326], ["S", "16m", 0, 0.1051, 0.2006], ["S", "32p", 0.1914, 0.1068, 0.3997]], "relaxed_in": "r²SCAN+rVV10", "starting_structure": "a measured one from the Crystallography Open Database"}, "ground_state": {"method": "r²SCAN+rVV10", "program": "dft", "energy_above_hull_meV_per_atom": 0, "magnetic_order": "ferromagnetic", "kind_of_order_is_decided_in_this_method": false}, "notes_on_the_results": {"notes": ["Harmonic force constants are symmetric, but those from this crystal's frozen waves depart from that by up to 0.77 eV/Å², where under 0.01 is usual. So the waves' forces are unsound, perhaps because the electrons didn't keep one state as the atoms moved, and they don't show whether the crystal would distort. None of the spectrum's numbers counts as a value.", "With so small a gap the electrons are smeared by 0.15 eV, as a metal's are, which can put some of them across it.", "There are imaginary modes at 3 of the 5 wavevectors that were calculated. The lowest calculated mode is 246i cm⁻¹ at q = (1/2, 1/2, 1/2). It has 55% of its kinetic energy on S, 23% on U and 20% on Pd. S moves furthest.", "The sums over the modes don't count as values, since they need every mode to be real. With every imaginary mode, which is 3.1% of all, taken as a real one of the same size, the sums over the zone give a mean frequency of 179 cm⁻¹, a zero-point energy of 33.4 meV per atom, and at 298 K an entropy of 35.7 and a heat capacity of 23.0 J/(K·mol of atoms).", "It's calculated as a metal, without LO–TO splitting, so if the real crystal has a gap, the top of each band of modes may be too low.", "The forces are those of its calculated ferromagnetic order at 0 K.", "The remaining notes are on the crystal's structure and ground state.", "The magnetic order is undecided, since the lowest states are too close to rank with confidence.", "The gap depends on the order: in r²SCAN+rVV10 and on the same k-points, another state, with opposed spins and no net moment, has a gap that is 0.21 eV wider."], "on_the_method": {"known_error": "This calculation's forces are unsound, so the errors that the method had in our tests don't apply to it."}}, "run_times": {"this_property": ["r²SCAN+rVV10 single point, 89 runs (spin-polarised): from 4.2 min (24 atoms, 128 k-points) to 3.8 h (48 atoms, 64 k-points) on 16 vCPUs (AMD EPYC), summing to 115 h.", "r²SCAN+rVV10 single point, 3 runs (48 atoms, 64 k-points, spin-polarised): 1.8 to 2.0 h each on 32 vCPUs (Intel Xeon), summing to 5.7 h.", "r²SCAN+rVV10 single point, with its SCF unconverged, 21 runs (48 atoms, 64 k-points, spin-polarised): 1.7 to 4.3 h each on 16 vCPUs (AMD EPYC), summing to 48 h.", "phonopy, phonon spectrum and thermal properties from given force constants (24 atoms): 4 s on 4 vCPUs (AMD EPYC).", "phonopy, phonon density of states from given force constants (24 atoms): 3 s on 4 vCPUs (AMD EPYC).", "phonopy, phonon dispersion from given force constants (24 atoms): 2 s on 4 vCPUs (AMD EPYC).", "Together these used 2803 vCPU-hours."]}}